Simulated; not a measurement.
{"formula": "NbOF3", "space_group": "Cmcm", "property": "point defect", "of": {"defect": "O vacancy"}, "method": {"name": "HSE06 supercell at one k-point, with the atoms held where r²SCAN+rVV10 left them after a search in PBEsol, and corrected for its size", "program": "VASP 6.6.1, with our DFT code for the band gap and the permittivities, and pydefect 0.10.1 for the correction", "known_error": "Seven anion vacancies' levels were 0.5 eV from measured ones on average."}, "notes": ["Charges from +2 to 0 were calculated, in a supercell of 80 atoms whose images lie 11.1 Å apart. There, at one mean-value k-point, away from Γ, VASP relaxed six defect structures with PBEsol, and then, with r²SCAN+rVV10, the best at each charge that the defect held. A relaxation stops, often at its first step in the second functional, once it is predicted to gain under 4 meV more in the first or 8 meV in the second, and that gain is counted. One that runs out of steps may have up to 50 meV left. The size correction (after Kumagai and Oba) uses a static permittivity of 5 to 161 by axis.", "The remaining notes are on the crystal's structure and ground state.", "In a wide-gap oxide of Ti, V, Nb, Ta, Mo or W, the gap in r²SCAN+rVV10 is typically 0 to 15% below the measured edge of absorption, by our tests."], "caution": "Some of these results are doubtful; see the notes after them.", "values": {"stable_charges": null, "transition_levels": null}, "structure": {"cell": {"a": 8.184, "b": 5.575, "c": 5.615}, "sites": [["Nb", "4c", 0, 0.2236, 0.25], ["O", "4a", 0, 0, 0], ["F", "4b", 0, 0.5, 0], ["F", "8g", 0.224, 0.2902, 0.25]], "relaxed_in": "r²SCAN+rVV10", "starting_structure": "a calculated one from the Open Quantum Materials Database"}, "ground_state": {"method": "r²SCAN+rVV10", "program": "our DFT code", "energy_above_hull_meV_per_atom": 0, "magnetic_order": "none"}, "notes_on_the_results": {"notes": ["VASP then ran HSE06 on three of the defect's structures and on the perfect cell, with the atoms held. Those are the states that were stable in r²SCAN or might become so, and the hybrid hasn't tested any other charge. The valence-band top is the perfect cell's highest level, moved by r²SCAN's step from its k-point to the true top, and the gap of 4.0 eV is HSE06's by our DFT code.", "Its levels in HSE06 aren't settled, since not every run finished soundly.", "Counting from the valence-band top, the study from r²SCAN+rVV10's energies, in the same gap, has (+2/+1) at 2.51 eV; (+1/0) not settled. Not all of that study's levels are settled.", "These further numbers aren't settled. By HSE06's own states, at +2 and +1, (+2/+1) lies 1.16 eV below the conduction-band bottom."]}, "run_times": {"this_property": ["Our DFT code, r²SCAN single point, 2 runs (10 atoms): 5 s (72 k-points) and 8 s (300 k-points) on 4 vCPUs (AMD EPYC).", "Our DFT code, r²SCAN single point with band energies, 2 runs (10 atoms, 72 k-points): 7 s (bands at 4 k-points) and 9 s (bands at 92 k-points) on 4 vCPUs (AMD EPYC).", "Our DFT code, HSE06 single point (10 atoms, 48 k-points): 16 s on 16 vCPUs (AMD EPYC).", "Our DFT code, r²SCAN single point with band energies (10 atoms, 180 k-points, bands at 4 k-points): 6 s on 4 vCPUs (AMD EPYC).", "Our DFT code, r²SCAN DFPT Γ-point phonons, permittivity and Born charges with their ground state (10 atoms, 72 k-points, further k-points of its own for the field's response): 31 s on 16 vCPUs (AMD EPYC).", "pydefect, finite-size charge corrections, 7 runs: 2 to 3 s each on 4 vCPUs, summing to 16 s.", "Its runs, timed or not, include those on the perfect crystal, and the semilocal search for the defect's structures."]}}